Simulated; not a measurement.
{"formula": "SiO2", "space_group": "P4_32_12", "property": "surface energy and band edges", "of": {"face": "(1 0 1)", "termination": "SiO, with O at 0.25 Å beneath it as cut"}, "method": {"name": "r²SCAN on a slab, with HSE06 for the band edges that are marked so", "program": "dft", "known_error": "In our tests on ten faces, ionisation energies were on average 0.4 eV off in HSE06 and 0.8 in r²SCAN, and up to 1.1 and 1.7 too low (MgO), and seven faces' affinities 0.3 and 0.4 eV off on average, and up to 0.9 and 1.2; the surface energy is untested."}, "notes": ["The band edges are the crystal's own, and leave out the face's states in the gap.", "The cut breaks 4.6 Si–O (1.61 Å) bonds per nm², for the two new faces together.", "The slab is bare and stoichiometric. A learned potential (PET-OMat) chose its cut and starting positions, from which r²SCAN relaxed it, with its middle held. A reconstruction may have been missed.", "The remaining notes are on the crystal's structure and ground state.", "A real form can lie above another if it is made at high pressure or temperature. DFT can also misrank two forms, as r²SCAN puts rutile above anatase, and hcp Co above bcc.", "The gap in r²SCAN is typically 20 to 30% too narrow, by our tests."], "caution": "Some of these results are doubtful; see the notes after them.", "values": {"surface_energy_J_per_m2": 1.95, "ionisation_energy_eV": 8.75, "electron_affinity_eV": 2.39, "ionisation_energy_hse06_eV": 9.64, "electron_affinity_hse06_eV": 2.07, "gap_at_face_eV": 2.14, "filled_surface_states_above_valence_top_eV": 2.87, "empty_surface_states_below_conduction_bottom_eV": 1.35, "tensile_surface_stress_averaged_over_directions_N_per_m": -0.1, "outer_atoms_move_out_from_slab_middle_A": {"Si": -0.46, "O": -0.23}}, "measured": ["Measured on SiO2 (amorphous): electron affinity 0.9 eV (298 K).", "Measured on SiO2 (amorphous): electron affinity 0.9 eV (300 K, approximate).", "Measured on SiO2 (phase not stated): electron affinity 0.9 eV.", "Measured on SiO2 (amorphous): ionisation energy 9.4 eV.", "Measured on SiO2 (amorphous): mean surface energy 0.26 J/m² (296 K, total surface energy, anhydrous, heat of solution).", "Measured on SiO2 (phase not stated): mean surface energy 0.287 J/m².", "Measured on SiO2 (phase not stated): mean surface energy 0.307 J/m² (silica)."], "structure": {"cell": {"a": 7.527, "c": 8.645}, "sites": [["Si", "4a", 0.085, 0.085, 0], ["Si", "8b", 0.1194, 0.6749, 0.999], ["O", "8b", 0.0576, 0.3753, 0.404], ["O", "8b", 0.1191, 0.8836, 0.4521], ["O", "8b", 0.1359, 0.2057, 0.1469]], "relaxed_in": "r²SCAN", "starting_structure": "a measured one from the Crystallography Open Database", "slab": {"atoms": 108, "thickness_A": 17.0, "surface_cell": {"a": 7.53, "b": 11.46, "gamma": 90.0}}}, "ground_state": {"method": "r²SCAN", "program": "dft", "energy_above_hull_meV_per_atom": 11, "magnetic_order": "none"}, "notes_on_the_results": {"notes": ["Those states suggest that broken Si–O bonds are left dangling, and a face that rebonds can have a far lower energy and other band edges.", "The gap is wider than any in our tests, so the band edges may be off by more than in those.", "Another cut of this face, which the learned potential puts about as low or lower, wasn't calculated to the end or failed a check.", "The remaining notes are on the crystal's structure and ground state.", "The crystal lies 11 meV per atom above another structure of this formula, a measured one (COD 9005017) in space group P3_221."]}, "run_times": {"this_property": ["The learned potential PET-OMat, first guess at the structure, which DFT may not use (36 atoms): 14 s on 4 vCPUs (AMD EPYC).", "The learned potential PET-OMat, screening and relaxations of candidate slabs, 4 runs: from 3.0 min (at most 128 atoms, 1 face) to 20 min (at most 200 atoms, 7 faces) on 16 vCPUs (AMD EPYC), summing to 37 min.", "r²SCAN relaxation in a fixed cell, 8 runs (cell with vacuum): from 4.5 min (72 atoms, 6 k-points, 8 steps) to 25 min (72 atoms, 6 k-points, 30 steps) on 16 vCPUs, summing to 2.1 h.", "r²SCAN single point, 12 runs: from 12 s (72 atoms, 4 k-points, cell with vacuum) to 2.2 min (72 atoms, 16 k-points, cell with vacuum) on 16 vCPUs, summing to 12 min.", "r²SCAN single point, 3 runs (36 atoms): from 15 s (3×3×3 k-mesh) to 28 s (36 k-points) on 4 vCPUs (Intel Xeon), summing to 71 s.", "r²SCAN single point with band energies, 3 runs (108 atoms, cell with vacuum): from 6.9 min (6 k-points, bands at 14 k-points) to 9.3 min (9 k-points, bands at 16 k-points) on 16 vCPUs, summing to 24 min.", "r²SCAN single point with band energies (36 atoms, 3×3×3 k-mesh, bands at 1 k-point): 24 s on 4 vCPUs (Intel Xeon).", "HSE06 single point with band energies (36 atoms, 3×3×3 k-mesh, bands at 2 k-points): 1.7 min on 16 vCPUs (AMD EPYC).", "HSE06 single point, 3 runs (72 atoms, 4 k-points, cell with vacuum): 14 min to 1.9 h each on 16 vCPUs (Intel Xeon), summing to 2.4 h.", "Together these used 92 vCPU-hours.", "These runs were for 5 cuts of its faces together."]}}